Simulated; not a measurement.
{"formula": "RbPu3I8", "space_group": "R-3m", "property": "Bader charges", "method": {"name": "r²SCAN+rVV10, with Bader's analysis of the density", "program": "our DFT code", "known_error": "In our tests on over 100 crystals, our DFT code's and VASP's mean charges of an element differed by 0.01 e in the median, and by about 0.3 e at most, in perchlorates, where our DFT code's match a calculation with all the electrons."}, "notes": ["A Bader charge is not an oxidation state: in a salt it's usually smaller, and in an alloy it also counts how the atoms share the space.", "Our own script averages the atoms' charges, and gives any maximum of the density on a bond between two like atoms of a non-metal or metalloid to those atoms.", "Electrons between the atoms, as in an electride, count as an atom's unless the density has a maximum there.", "The values leave out spin–orbit coupling.", "The remaining notes are on the crystal's structure and ground state.", "A partly filled 5f shell has several states in r²SCAN, and a calculation can end in one that is up to 0.1 eV per atom above the lowest, with another gap and another ranking of the magnetic orders. In our tests, r²SCAN's volumes for metals with moments on plutonium ran from 6% too small to 10% too large. In our tests, r²SCAN put plutonium's dihalides, Pu₂Cl₅ and Pu₂Br₅ 50 to 150 meV per atom below mixtures of the metal and the trihalide. That is doubtful, since a study of the phase diagram of Pu and PuCl₃ found no lower chloride (Los Alamos report LADC-5728).", "The ground state's moments on plutonium are the spins alone, without the orbital moments that spin–orbit coupling brings. The real moments on plutonium, and their order, may be quite different, and in many such metals they vanish.", "Without a U, r²SCAN+rVV10 can turn an insulating oxide or halide with moments into a metal.", "r²SCAN+rVV10 can give a metal moments that are too large, or that the real one lacks, and can choose the wrong order."], "caution": "The crystal's structure or ground state is in some doubt; see the notes after the results.", "structure": {"cell": {"a": 9.541, "c": 20.666}, "sites": [["Rb", "3a", 0, 0, 0], ["Pu", "9e", 0.5, 0, 0], ["I", "6c", 0, 0, 0.2479], ["I", "18h", 0.1524, 0.8476, 0.581]], "relaxed_in": "r²SCAN+rVV10", "starting_structure": "a calculated one from the Alexandria database"}, "values": {"mean_charges_e": {"Rb": 0.79, "Pu": 1.56, "I": -0.69}, "mean_basin_volumes_Å3": {"Rb": 27.5, "Pu": 25.4, "I": 53.2}}, "ground_state": {"method": "r²SCAN+rVV10", "program": "our DFT code", "energy_above_hull_meV_per_atom": 43, "magnetic_order": "ferromagnetic", "kind_of_order_is_decided_in_this_method": false}, "notes_on_the_results": {"notes": ["The basins leave out 3% of the cell, where the density is under 0.001 electrons per bohr³.", "The remaining notes are on the crystal's structure and ground state.", "The magnetic order is undecided, since the lowest states are too close to rank with confidence.", "The ground state's Fermi level lies less than 0.1 eV below a gap of about 0.4 eV, with 1 hole between them for every 12 atoms. DFT can miss strong correlation in the 5f bands of plutonium, so the real states at the Fermi level may be quite different."]}, "run_times": {"this_property": ["Our DFT code, r²SCAN+rVV10 single point with Bader charges (12 atoms, 6×6×6 k-mesh, spin-polarised): 3.8 min on 16 vCPUs (Intel Xeon)."]}}